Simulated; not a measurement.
{"formula": "Cs2Bi2SnS6", "space_group": "C2/m", "property": "relaxed structure and formation energy", "method": {"name": "r²SCAN+rVV10", "program": "dft"}, "notes": ["A learned potential took the relaxation's first steps, and DFT finished it. No distortion of lower symmetry was looked for, except any that an order of spins or orbitals brings, so the crystal may be unstable against one.", "The values with spin–orbit coupling rest on a further run, with no atom moved. All the others leave it out. In our tests on four compounds of Pb, formation energies lay 0.12 eV per atom below measured enthalpies on average without the coupling, and 0.03 below with it.", "The hull is built from a list of measured and predicted phases of these elements, in the same method. Most of those were relaxed by a learned potential and then loosely by DFT, which in a few left the potential's cell as it was.", "Without spin–orbit coupling, which lowers free atoms of Tl, Pb, Bi and Po, the cohesive energy is too high.", "A label such as S1 counts that element's sites, in the structure's order.", "Our list of phases has no other structure of this formula, so none was compared.", "Without spin–orbit coupling, the gap in r²SCAN+rVV10 of a compound of Pb, Bi or Po can be far wider than the real one, as it is in PbTe and Bi₂Te₃.", "With spin–orbit coupling a gap in r²SCAN+rVV10 is usually too narrow, so it needn't be nearer the real one than the gap without."], "values": {"formation_energy_eV_per_atom": -0.829, "energy_above_hull_meV_per_atom": 19, "cohesive_energy_eV_per_atom": 3.43, "band_gap_eV": 1.56, "gap_is_direct": false, "least_direct_gap_eV": 1.86, "density_g_per_cm3": 4.88, "volume_Å3_per_atom": 30.78, "magnetic_order": "none", "formation_energy_with_spin_orbit_eV_per_atom": -0.764, "band_gap_with_spin_orbit_eV": 1.38, "least_direct_gap_with_spin_orbit_eV": 1.4, "dimensions_of_bonding": 3, "is_polar": false, "nearest_neighbours_Å": {"Sn–S": 2.58, "Bi–S": 2.82, "Cs–S": 3.45}, "neighbours": {"Cs": "6 S (2 at 3.45 and 4 at 3.50 Å)", "Bi": "6 S (2 at 2.82 and 4 at 2.84 Å) [BiS₆ octahedron, angles 80 to 95°]", "Sn": "6 S (2 at 2.58 and 4 at 2.60 Å) [SnS₆ octahedron]", "S1": "1 Sn at 2.58 Å, 2 Bi at 2.84 Å and 2 Cs at 3.45 Å", "S2": "1 Sn at 2.60 Å, 2 Bi at 2.82 and 2.84 Å and 2 Cs at 3.50 Å"}, "shortest_distances_of_other_pairs_Å": {"Cs–Cs": 3.9, "Bi–Sn": 3.96, "Bi–Bi": 3.98}, "lowest_mixture_of_other_formulas": [{"formula": "CsBi3S5", "space_group": "Pnma", "share_of_atoms": 0.545, "formation_energy_eV_per_atom": -0.694, "structure_is_from": "the Materials Project"}, {"formula": "Cs2SnS3", "space_group": "C2/m", "share_of_atoms": 0.364, "formation_energy_eV_per_atom": -1.16, "structure_is_by_analogy": true}, {"formula": "SnS2", "space_group": "P-3m1", "share_of_atoms": 0.091, "formation_energy_eV_per_atom": -0.521, "structure_is_from": "the Materials Project"}], "energy_above_that_mixture_meV_per_atom": 19}, "structure": {"cell": {"a": 6.925, "b": 11.907, "c": 8.588, "beta": 107.04}, "sites": [["Cs", "4g", 0, 0.1744, 0], ["Bi", "4h", 0, 0.3322, 0.5], ["Sn", "2c", 0, 0, 0.5], ["S", "4i", 0.2378, 0, 0.3189], ["S", "8j", 0.2212, 0.1529, 0.6839]], "relaxed_in": "r²SCAN+rVV10", "before_relaxation": {"source": "a calculated one from the Alexandria database", "space_group": "C2/m", "cell": {"a": 7.036, "b": 12.062, "c": 8.684, "beta": 106.8}, "sites": [["Cs", "4g", 0, 0.1734, 0], ["Bi", "4h", 0, 0.3319, 0.5], ["Sn", "2c", 0, 0, 0.5], ["S", "4i", 0.2378, 0, 0.3205], ["S", "8j", 0.2195, 0.1541, 0.6816]]}}, "notes_on_the_results": {"notes": ["Through its 6 S, Bi shares edges with 3 Bi and 3 Sn. Through its 6 S, Sn shares edges with 6 Bi. That count leaves out Cs.", "The formation energy is relative to bcc Cs, rhombohedral Bi, grey Sn and orthorhombic S₈.", "No moments survive from a start with parallel spins.", "The band gap is indirect, from the zone-boundary point k = (0.5, 0.5, 0) to a point near k = (0.33, 1, −0.33). The least direct gap lies at the zone-boundary point k = (0, 0, 0.5). Here k is in the reciprocal axes of the conventional cell."], "on_the_method": {"known_error": "On compounds with a large volume per atom in our tests, it missed measured formation enthalpies by 0.06 eV per atom and volumes by 1.7% on average. Its competing phases and elements may have used any of our builds. Put on one zero, their energies agreed within 0.13 meV per atom in nine of ten, but about one magnetic run in fifty ended in another state."}}, "run_times": {"relaxation_and_ground_state": ["The learned potential PET-MAD, first guess at the structure, which DFT may not use (11 atoms): 7 s on 4 vCPUs (AMD EPYC).", "r²SCAN+rVV10 single point, 2 runs (11 atoms): 10 s (3×3×3 k-mesh) and 18 s (30 k-points, spin-polarised) on 4 vCPUs (Intel Xeon).", "r²SCAN+rVV10 single point (11 atoms, 135 k-points): 8 s on 16 vCPUs (Intel Xeon).", "r²SCAN+rVV10 relaxation (11 atoms, 30 k-points, 5 steps): 10 s on 16 vCPUs (Intel Xeon).", "r²SCAN+rVV10 single point with band energies, 2 runs (11 atoms, 30 k-points): 7 s (bands at 34 k-points) and 10 s (bands at 78 k-points) on 16 vCPUs (Intel Xeon).", "r²SCAN+rVV10+SOC single point with band energies, 2 runs (11 atoms, 3×3×3 k-mesh): 14 s (bands at 11 k-points) and 23 s (with a search for the band edges over many further k-points) on 16 vCPUs (Intel Xeon).", "Together these used 22 vCPU-minutes."]}}